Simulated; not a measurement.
{"formula": "GaAl7N8", "space_group": "Cm", "property": "point defect", "of": {"defect": "Al vacancy", "site": ["Al", "4b", 0.3348, 0.2494, 0.1681]}, "method": {"name": "r²SCAN supercell at one k-point, searched from several starting structures in PBEsol, corrected for its size, and set against HSE06's band edges, with the energies of the states that are stable or nearly so from a larger supercell of 128 atoms", "program": "VASP 6.6.1, with our DFT code for the band edges and the permittivity, and pydefect 0.10.1 for the correction", "known_error": "This sort of defect wasn't checked systematically, but donors' levels deeper than 0.1 eV were 0.4 eV from measured ones on average, and anion vacancies' 0.6 eV, and localised holes were up to 0.8 eV too deep; formation energies were 0.5 eV off for Schottky and Frenkel pairs, nearly all in halides, and a like calculation of neutral oxygen vacancies was 0.8 eV off; those tests had no larger supercell."}, "notes": ["At a charge of −1 or above, the vacancy's holes can bond the anions around it in many ways. So further starting structures brought those anions together, or moved one towards the empty site. The most promising new structures, if any, were also relaxed in r²SCAN, and count where it finds them clearly lower. A still lower one isn't ruled out.", "The remaining notes are on the crystal's structure and ground state.", "The gap in r²SCAN is typically 20 to 30% too narrow, by our tests."], "caution": "Some of these results are doubtful; see the notes after them.", "structure": {"cell": {"a": 10.018, "b": 6.231, "c": 7.364, "beta": 132.88}, "sites": [["Ga", "2a", 0, 0, 0], ["Al", "2a", 0.0854, 0, 0.6667], ["Al", "2a", 0.5012, 0, 0.0005], ["Al", "2a", 0.5827, 0, 0.666], ["Al", "4b", 0.2511, 0.2502, 0.5007], ["Al", "4b", 0.3348, 0.2494, 0.1681], ["N", "2a", 0.3109, 0, 0.0007], ["N", "2a", 0.3929, 0, 0.6667], ["N", "2a", 0.8053, 0, 1], ["N", "2a", 0.8928, 0, 0.6602], ["N", "4b", 0.0613, 0.2506, 0.5007], ["N", "4b", 0.1471, 0.2547, 0.1709]], "relaxed_in": "r²SCAN", "starting_structure": "an ordered model of a disordered alloy, made by putting other elements into a structure from the Materials Project or the Crystallography Open Database and relaxing it with the learned potential PET-OMat"}, "values": {"host_band_gap_eV": 5.23, "stable_charges": [-1, -2, -3], "further_charges_may_be_stable": true, "transition_levels": [{"charges": "-1/-2", "above_valence_band_eV": null, "below_conduction_band_eV": null}, {"charges": "-2/-3", "above_valence_band_eV": 3.21, "below_conduction_band_eV": 2.02, "kind": "hole localised at the defect"}], "formation_energy_with_fermi_level_at_valence_band_top_eV": {"-1": null, "-2": 11.86, "-3": 15.07}, "formation_energy_with_fermi_level_in_mid_gap_eV": 6.63, "growth_for_these_energies": {"favours_the_defect": "most", "chemical_potentials_from_elements_at_0_K_eV": {"Al": -2.23}, "in_equilibrium_with": ["N₂ gas at 1000 K and 1 bar", "solid AlN from the Materials Project"]}, "opposite_growth": {"chemical_potentials_from_elements_at_0_K_eV": {"Al": -1.96}, "in_equilibrium_with": ["elemental Ga", "solid AlN from the Materials Project", "solid GaN from the Materials Project"], "adds_to_formation_energy_eV": 0.28}, "unpaired_electrons": {"-2": 1, "-3": 0}, "capture_of_a_carrier": {"charge_before": -2, "captures": "electron", "zero_phonon_line_eV": 2.02, "relaxation_energy_eV": 0.7, "mean_phonon_energy_meV": 80, "huang_rhys_factor": 8.8, "classical_barrier_to_nonradiative_capture_eV": 0.62, "emission_peak_if_radiative_eV": 1.32, "emission_width_at_300_K_eV": 0.58}}, "ground_state": {"method": "r²SCAN", "program": "our DFT code", "energy_above_hull_meV_per_atom": 3, "magnetic_order": "none"}, "notes_on_the_results": {"notes": ["Charges from +3 to −3 were calculated, in a supercell of 64 atoms whose images lie 9.6 Å apart. There, at one mean-value k-point, away from Γ, VASP relaxed 142 defect structures with PBEsol, and then, with r²SCAN, the best at each charge that the defect held. A relaxation stops, often at its first step in the second functional, once it is predicted to gain under 4 meV more in the first or 8 meV in the second, and that gain is counted. One that runs out of steps may have up to 50 meV left. The size correction (after Kumagai and Oba) uses a static permittivity of 7.9 to 9.2 by axis. Each of three sites of Al had its own search through the charges. The numbers here are for the site Al5, on which the defect costs least in r²SCAN, to within 0.1 eV, in mid-gap. Of the five sites that Al has, only three were calculated.", "Aligned by the mean electrostatic potential, HSE06's valence-band top lies 0.65 eV below r²SCAN's, and its conduction-band bottom 0.09 eV above r²SCAN's, whose gap is 4.49 eV with the supercell's settings. Unless it is said below, a deep level stays put while those edges move, so its depth changes by that edge's shift.", "With r²SCAN, VASP also relaxed the states that are stable or nearly so in a larger supercell, of 128 atoms whose images lie 11.8 Å apart, and corrected them likewise. That changed their energies by +0.08 eV at −2, +0.10 eV at −2 with the hole trapped, +0.08 eV at −2 with the hole trapped in another way and +0.07 eV at −3. The results include those changes, while the structures, the relaxation that follows a capture and any other state's energy are the first cell's. Counting from the valence-band top, the first cell alone gave (0/−1) not settled; (−1/−2) not settled; (−2/−3) at 3.24 eV.", "The level (−1/−2) isn't given: a further hole may well be held like the one before it, but this method can't show how deeply. At the level (−2/−3) the hole is localised on a single N (one with 3 Al neighbours). Its energy is taken from the orbital that it empties, in the distorted cell with that orbital filled, since r²SCAN would spread it out, and moves with the valence-band top from r²SCAN to HSE06. It isn't known whether the defect can turn positive.", "At a charge of −3, its 4 nearest N (at first 1.89 Å away) move about 0.25 Å outwards. At a charge of −2 the defect has the localised hole. 73% of its orbital is on one N. The N's 3 bonds to Al, of 1.80 Å, lengthen by 0.08 Å.", "These energies put the crystal 3 meV per atom above its competing phases of other formulas, which is within the functional's error, so it is taken as level with them, which narrows the chemical potentials' range or fixes them.", "At a charge of −2 the defect can capture an electron from the conduction-band bottom, which frees 2.02 eV. The atoms then move, by 1.0 amu^½ Å in mass-weighted distance, and give 0.70 eV to phonons, so the emission peaks at 1.32 eV. Of that relaxation, 0.25 eV is the correction for the cell's size, mostly for the ions' polarisation beyond it. The motion and its forces are only those within the cell. By the forces that set off that motion, the phonons' mean energy is 80 meV, and so the Huang–Rhys factor is 8.8. That makes the band 0.56 eV wide at half its height in the cold, and 0.58 eV at 300 K. The two states' parabolas cross 0.62 eV up, which is the classical barrier to capture without light. Any error in HSE06's gap passes into these energies. Stiff modes rule the phonons' mean energy, so the Huang–Rhys factor is a lower bound. In our tests in GaN, this method's emission peaks were 0.15 to 0.9 eV too low.", "The levels on the other sites are only for information, and are from r²SCAN's energies in the first supercell, counted from HSE06's valence-band top. On Al1 it costs as much in mid-gap, and has (+1/−2) unsettled at 1.30 eV; (−2/−3) at 3.23 eV. On Al4 it costs 0.04 eV more in mid-gap, and has (+3/−2) unsettled at 1.44 eV; (−2/−3) at 3.27 eV. So a lower state on another site may have been missed.", "These further numbers aren't settled. States at a charge of +3, +1, 0 and −1 aren't counted, since this method can't put a further, loosely held hole on the same footing as the trapped first one. If they are counted, then by r²SCAN's own states, at +3, +2, +1, 0, −1, −2 and −3, without the trapped one, (+3/+1) lies 0.79 eV above the valence-band top, (+1/0) lies 0.91 eV above the valence-band top, (0/−1) lies 2.05 eV above the valence-band top and (−1/−2) lies 2.52 eV below the conduction-band bottom.", "With the Fermi level at the valence-band top, Ga on Al's site and a distant vacancy of Ga together cost 6.6 eV less, so there this vacancy may turn into such a pair. With the Fermi level at the valence-band top, N on Al's site and a distant vacancy of N together cost 6.5 eV less, so there this vacancy may turn into such a pair. Whether a charge more positive than −1 is stable isn't known, since that turns on an energy that this method can't give.", "These numbers aren't settled, and are only for information. With the Fermi level at the valence-band top, the formation energy came out at 11.46 eV or less at a charge of 0 and 11.61 eV or less at −1. A bound isn't a run's energy, but that of the next charge with a weakly bound carrier added.", "N₂ is taken as no richer than at 1000 K and 1 bar, and all else is at 0 K. With the Fermi level less than 0.20 eV below the conduction-band bottom its energy is below zero, so it would form until it had pushed the Fermi level back.", "The size correction reaches 3.1 eV in the first supercell, so the energy at a charge of −3 is less sure. An element's sites are numbered in the order in which the structure lists them. HSE06 often makes so wide a gap too narrow, by a few tenths of an eV or, in the widest, by over 2 eV, so levels may lie further from one edge or both than is given, and one just inside the true gap may be missed. The edges' error also passes into the formation energies of charged states, and of those with a shallow or localised carrier."]}, "run_times": {"this_property": ["Our DFT code, r²SCAN single point (16 atoms, 63 k-points): 11 s on 4 vCPUs (Intel Xeon Platinum 8259CL).", "Our DFT code, HSE06 single point (16 atoms, 32 k-points): 27 s on 16 vCPUs (Intel Xeon).", "Our DFT code, r²SCAN single point with band energies (16 atoms, 108 k-points, bands at 4 k-points): 22 s on 4 vCPUs (Intel Xeon Platinum 8259CL).", "Our DFT code, r²SCAN DFPT Γ-point phonons, permittivity and Born charges with their ground state (16 atoms, 63 k-points, further k-points of its own for the field's response): 81 s on 4 vCPUs (Intel Xeon 6975P-C).", "pydefect, finite-size charge corrections, 177 runs: 1 to 4 s each on 4 vCPUs, summing to 7.2 min.", "Its runs, timed or not, include those on the perfect crystal, and any on an element, but not those behind its hull of competing phases."]}}